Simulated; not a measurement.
{"formula": "Nb2Fe3Ru", "space_group": "R-3m", "property": "altermagnetism and spin splitting", "method": {"name": "r²SCAN", "program": "dft", "known_error": "Its classing of a given order agreed with a second analysis for all 137 antiferromagnets in our tests, so it is as sure as the calculated order and structure."}, "notes": ["The remaining notes are on the crystal's structure and ground state.", "r²SCAN puts the magnetic metals Cr, Fe and Co too low in energy beside many of their compounds, so one that has been made can seem unstable, most of all where that element is among its competing phases.", "r²SCAN can give a metal moments that are too large, or that the real one lacks, and can choose the wrong order."], "structure": {"cell": {"a": 4.871, "c": 12.431}, "sites": [["Nb", "6c", 0, 0, 0.3732], ["Fe", "9d", 0.5, 0, 0.5], ["Ru", "3a", 0, 0, 0]], "relaxed_in": "r²SCAN", "starting_structure": "a calculated one from the Alexandria database"}, "values": {"is_altermagnet": false, "largest_spin_moment_within_a_sphere_μB": 2.66}, "ground_state": {"method": "r²SCAN", "program": "dft", "energy_above_hull_meV_per_atom": 51, "magnetic_order": "antiferromagnetic"}, "notes_on_the_results": {"notes": ["In the calculated order, spins are parallel out to 4.22 Å, and opposed in all of the Fe–Fe pairs at 4.38 Å and in none at 4.87 Å. The real crystal's pattern can be another.", "It isn't an altermagnet, since a translation takes one spin's atoms to the other's, which makes the two spins' bands the same at every k-point. None of the orders that were searched is one."]}}